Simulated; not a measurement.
{"formula": "ZrRuPtIn", "space_group": "I-4m2", "property": "electric field gradients and quadrupole couplings", "method": {"name": "r²SCAN", "program": "dft", "known_error": "These runs use's own PAW data, which differ from the ground state's."}, "notes": ["The gradients are for atoms at rest. Vzz is the tensor's principal value of largest size. A coupling is the size of eQVzz/h, for the isotope's tabulated quadrupole moment Q (Stone, IAEA, INDC(NDS)-0833, 2021).", "Spin–orbit coupling is left out, which can move the gradients at and beside Pt and In. In our tests it moved some heavy elements' by next to nothing, and Bi's in Bi₂Se₃ by over half.", "We haven't compared a gradient at Pt with measurement, so the known error doesn't cover it."], "caution": "Some of these results are doubtful; see the notes after them.", "structure": {"cell": {"a": 4.356, "c": 7.27}, "sites": [["Zr", "2a", 0, 0, 0], ["Ru", "2c", 0, 0.5, 0.25], ["Pt", "2d", 0, 0.5, 0.75], ["In", "2b", 0, 0, 0.5]], "relaxed_in": "r²SCAN", "starting_structure": "a calculated one from the Alexandria database"}, "values": {"sites": {"Zr": {"Vzz_1e21_V_per_m2": -0.91, "asymmetry": 0.0, "isotope": "91Zr", "quadrupole_coupling_size_MHz": 3.86, "highest_NQR_line_MHz": 1.16}, "Ru": {"Vzz_1e21_V_per_m2": 1.2, "asymmetry": 0.0, "isotope": "101Ru", "quadrupole_coupling_size_MHz": 13.3, "highest_NQR_line_MHz": 4.0}, "Pt": {"Vzz_1e21_V_per_m2": 8.93, "asymmetry": 0.0, "Vzz_axis": "along c"}, "In": {"Vzz_1e21_V_per_m2": 1.2, "asymmetry": 0.0, "isotope": "115In", "quadrupole_coupling_size_MHz": 22.4, "highest_NQR_line_MHz": 3.73}}}, "ground_state": {"method": "r²SCAN", "program": "dft", "energy_above_hull_meV_per_atom": 29, "magnetic_order": "none"}, "notes_on_the_results": {"notes": ["By Löwdin's projections in the DFT code, Pt's d orbitals hold 8.94 electrons, and dxy + dx²−y² − (dxz + dyz)/2 − dz² is −0.06, with z along the axis of Vzz. These counts move charge from anions to cations, so they compare only between sites with like neighbours, and to about 0.03 electron. A positive imbalance makes Vzz more positive, but uneven p orbitals, which aren't counted, often outweigh it.", "The gradient at Pt is what is left of large parts that cancel.", "At Zr, Ru and In, a coarser mesh of k-points may change the gradient by up to a quarter, or by 0.04 × 10²¹ V/m² where it is small."]}, "run_times": {"this_property": ["r²SCAN single point with electric field gradients (4 atoms, 15,552 k-points): 2.6 min on 4 vCPUs (Intel Xeon).", "r²SCAN single point with electric field gradients on a coarser k-mesh as a check (4 atoms, 19×19×19 k-mesh): 41 s on 4 vCPUs (Intel Xeon).", "r²SCAN single point (4 atoms, 15×15×15 k-mesh): 32 s on 4 vCPUs (AMD EPYC).", "Together these used 15 vCPU-minutes."]}}